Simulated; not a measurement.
{"formula": "NiRh4Zn3", "space_group": "Pmmm", "property": "magnetic ground state among collinear orders", "method": {"name": "r²SCAN", "program": "dft", "known_error": "On metals of V to Ni other than oxides and halides in our tests, it told rightly whether a magnet has a net moment or is an antiferromagnet in 82 of 96, made strong magnets' net moments 14% too large on average, and gave moments to 13 of 22 that have no magnetic order. Its competing phases and elements may have used any of our builds. Put on one zero, their energies agreed within 0.13 meV per atom in nine of ten, but about one magnetic run in fifty ended in another state."}, "notes": ["The moments are spins alone, and a site's is that within a sphere whose radius is about 0.4 of its atom's shortest bond.", "A label such as Rh1 counts that element's sites, in the structure's order.", "Plain r²SCAN's moments in the antiferromagnetic metals that we tested were about right where the measured ones are large, but 1 to 2 μB too high where those are about 2 μB or less. Plain r²SCAN also gives moments, small or large, to many metals that have no magnetic order."], "caution": "Some of these results are doubtful; see the notes after them.", "structure": {"cell": {"a": 2.975, "b": 4.193, "c": 8.405}, "sites": [["Ni", "1a", 0, 0, 0], ["Rh", "1f", 0.5, 0.5, 0], ["Rh", "1h", 0.5, 0.5, 0.5], ["Rh", "2s", 0.5, 0, 0.2445], ["Zn", "1c", 0, 0, 0.5], ["Zn", "2r", 0, 0.5, 0.249]], "relaxed_in": "r²SCAN", "starting_structure": "a calculated one from the Alexandria database"}, "values": {"magnetic_order": "antiferromagnetic", "kind_of_order_is_decided_in_this_method": true, "net_moment_μB_per_formula_unit": 0.0, "site_moments_μB": {"Ni": [1.06, -1.06], "Rh1": [0.51, -0.51], "Rh3": [0.35, -0.35]}, "list_of_orders": [{"order": "the ground state's order (spins opposed in none of the Ni–Ni pairs at 2.98 Å, none at 4.19 Å and all at 8.40 Å)", "energy_meV_per_magnetic_atom": -31}, {"order": "spins opposed in none of the Ni–Ni pairs at 2.98 Å, all at 4.19 Å and all at 8.40 Å (no moment on Rh)", "energy_meV_per_magnetic_atom": -12.0}, {"order": "spins opposed in all of the Ni–Ni pairs at 2.98 Å, none at 4.19 Å and none at 8.40 Å (no moment on Rh)", "energy_meV_per_magnetic_atom": -8.4}, {"order": "spins opposed in none of the Ni–Ni pairs at 2.98 Å, all at 4.19 Å and none at 8.40 Å (no moment on Rh)", "energy_meV_per_magnetic_atom": -8.3}, {"order": "parallel spins", "energy_meV_per_magnetic_atom": 0}]}, "ground_state": {"method": "r²SCAN", "program": "dft", "energy_above_hull_meV_per_atom": 32}, "notes_on_the_results": {"notes": ["By their coarse meshes of k-points, the list's energies can be several meV off.", "Spins are parallel out to 8.39 Å, and opposed in all of the Ni–Ni pairs at 8.40 Å and in none at 8.90 Å. The spins form alternating (001) layers, 8.4 Å apart.", "This is the lowest state found from 13 collinear starts. The list's distances and energies, per Ni, are from rougher runs with fewer k-points, on the structure relaxed from parallel spins. With the two compared states relaxed and with the full k-points, this state lies 23 meV per Ni below parallel spins. The list leaves out further states, from −7.2 up."]}}